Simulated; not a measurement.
{"formula": "Ba6Bi2Te3O18", "space_group": "Immm", "property": "elastic stiffness", "method": {"name": "r²SCAN, from the stresses under small strains with the atoms relaxed, at 0 K", "program": "dft", "known_error": "In our tests of r²SCAN on semiconductors and insulators without moments, the bulk modulus was typically 6% from the measured one (167 crystals), and the shear modulus 4%, mostly too high (57)."}, "notes": ["The values leave out spin–orbit coupling.", "The remaining notes are on the crystal's structure and ground state.", "With spin–orbit coupling a gap in r²SCAN is usually too narrow, so it needn't be nearer the real one than the gap without."], "caution": "Some of these results are doubtful; see the notes after them.", "structure": {"cell": {"a": 6.003, "b": 8.519, "c": 18.053}, "sites": [["Ba", "4g", 0, 0.2776, 0], ["Ba", "8l", 0, 0.2329, 0.3467], ["Bi", "4i", 0, 0, 0.1664], ["Te", "2b", 0, 0.5, 0.5], ["Te", "4j", 0.5, 0, 0.3314], ["O", "4h", 0, 0.278, 0.5], ["O", "8l", 0, 0.2699, 0.1685], ["O", "8m", 0.2699, 0, 0.0771], ["O", "8m", 0.2713, 0, 0.2555], ["O", "8m", 0.275, 0, 0.4058]], "relaxed_in": "r²SCAN", "starting_structure": "a calculated one from the Materials Project"}, "values": {"bulk_modulus_GPa": null, "shear_modulus_GPa": null, "young_modulus_GPa": null, "poisson_ratio": null, "elastically_stable": null, "elastic_constants_GPa": null, "density_g_per_cm3": 6.88}, "ground_state": {"method": "r²SCAN", "program": "dft", "energy_above_hull_meV_per_atom": 0, "magnetic_order": "none"}, "notes_on_the_results": {"notes": ["A strain of about 1% moves atoms by up to 0.35 Å, too far for the stresses to be taken as linear in it, so there are no reliable elastic constants. The crystal is very soft along that motion, or unstable. Atoms of the site O2, counting that element's sites in the structure's order, move furthest, one of them roughly along c, under the strain ε₁ = +1%, ε₄ = +1.5% (x along a and y in the plane of a and b).", "A linear fit to the stresses all the same gives, in GPa, C₁₁ = 175, C₁₂ = 65.4, C₁₃ = 78.6, C₂₂ = 203, C₂₃ = 63.3, C₃₃ = 172, C₄₄ = 21.9, C₅₅ = 37.4, C₆₆ = 42.4 (atoms relaxed under strains of about 1%, x along a and y in the plane of a and b). Hill's mean of those gives a bulk modulus of 107 GPa and a shear modulus of 40.5 GPa. These numbers may be far off, and don't count as results.", "The remaining notes are on the crystal's structure and ground state.", "Without spin–orbit coupling, a wide gap in r²SCAN of an oxide of Bi is typically within about 10% of the measured edge of absorption."]}, "run_times": {"this_property": ["r²SCAN relaxation in a fixed cell for the elastic constants, 6 runs (29 atoms, 48 k-points): from 31 s (9 steps) to 57 s (8 steps) on 16 vCPUs (AMD EPYC), summing to 4.3 min."]}}